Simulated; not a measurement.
{"formula": "Ni8AlP2", "space_group": "Immm", "property": "Bader charges", "method": {"name": "r²SCAN, with Bader's analysis of the density", "program": "our DFT code", "known_error": "In our tests on over 100 crystals, our DFT code's and VASP's mean charges of an element differed by 0.01 e in the median, and by about 0.3 e at most, in perchlorates, where our DFT code's match a calculation with all the electrons."}, "notes": ["Sites are numbered by element in the order of the structure's list, and are given only where an element's atoms differ by 0.05 e or more.", "A Bader charge is not an oxidation state: in a salt it's usually smaller, and in an alloy it also counts how the atoms share the space.", "Our own script averages the atoms' charges, and gives any maximum of the density on a bond between two like atoms of a non-metal or metalloid to those atoms.", "Electrons between the atoms, as in an electride, count as an atom's unless the density has a maximum there."], "structure": {"cell": {"a": 3.534, "b": 6.26, "c": 10.803}, "sites": [["Ni", "4g", 0, 0.3008, 0], ["Ni", "4i", 0, 0, 0.1486], ["Ni", "8l", 0, 0.22, 0.3331], ["Al", "2b", 0, 0.5, 0.5], ["P", "4j", 0.5, 0, 0.3214]], "relaxed_in": "r²SCAN", "starting_structure": "a calculated one from the Alexandria database"}, "values": {"mean_charges_e": {"Ni": -0.17, "Al": 2.07, "P": -0.37}, "charges_of_unlike_sites_e": {"Ni1": -0.11, "Ni2": -0.44, "Ni3": -0.06}, "mean_basin_volumes_Å3": {"Ni": 11.2, "Al": 4.9, "P": 12.6}}, "ground_state": {"method": "r²SCAN", "program": "our DFT code", "energy_above_hull_meV_per_atom": 84, "magnetic_order": "none"}, "run_times": {"this_property": ["Our DFT code, r²SCAN single point with Bader charges (11 atoms, 768 k-points): 34 s on 4 vCPUs (AMD EPYC)."]}}